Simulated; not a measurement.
{"formula": "NdRhIn", "space_group": "P-62m", "property": "orbital make-up of the electronic states", "method": {"name": "r²SCAN, with Löwdin's projections of the states", "program": "our DFT code", "known_error": "In our tests on 61 crystals, our DFT code and VASP agreed within 0.05 eV on a centre and 1 point on a share nine times in ten, but another choice of orbitals often changes a share by 10 to 60% of itself, and typically moves a centre by 0.1 eV, or by 0.3 for an early metal's d and 0.7 for a metal's p."}, "notes": ["Our DFT code projects the states on free atoms' orbitals, made orthogonal by Löwdin's method, and our own script averages over energy, so counts and shares are approximate.", "A shell's centre is the mean energy of the middle 80% of its filled states, over all its element's atoms, and its marks are the means around their 10% and 90% points. Its count includes its share of the bonds, so a formally empty shell has one too.", "Energies are from the Fermi level, and states are counted down to −12 eV, or −17 for Nd 5d, In 5s and In 5p. A shell may have gaps between its marks, so its centre is a mean and needn't be a level. Weight in a distant band can pull a mark far out, and the centre too.", "Densities of states are of both spins, and are converged to about 5%, except beside narrow peaks and in dips. Those at the Fermi level are averaged over about 0.1 eV, so beside a steep edge they take in its tail.", "The rest of the states lies in shells that aren't named, such as most elements' outer s, or in no orbital, as between the atoms. Most metals' empty p shells aren't projected on, so their neighbours' counts and shares take in part of that weight.", "The d shell of Nd is wide enough to take in part of the neighbours' states, so its weight in the filled states and at the Fermi level can be too high.", "These states are calculated without spin–orbit coupling, which would split In 5p.", "The remaining notes are on the crystal's structure and ground state.", "A real form can lie above another if it is made at high pressure or temperature. DFT can also misrank two forms, as r²SCAN puts rutile above anatase, and hcp Co above bcc.", "Nd is calculated as trivalent, with its 4f electrons held in the core, so their moment and levels are left out. Its PAW file is pslibrary's, regenerated with an added f projector that was set by agreement with VASP."], "caution": "The crystal's structure or ground state is in some doubt; see the notes after the results.", "structure": {"cell": {"a": 7.597, "c": 4.031}, "sites": [["Nd", "3f", 0.4109, 0, 0], ["Rh", "1a", 0, 0, 0], ["Rh", "2d", "1/3", "2/3", 0.5], ["In", "3g", 0.7501, 0, 0.5]], "relaxed_in": "r²SCAN", "starting_structure": "a calculated one from the Materials Project"}, "values": {"filled_shells": {"Nd 5d": {"electrons_per_atom": 2.1, "centre_eV": -2.23, "lower_mark_eV": -5.0, "upper_mark_eV": -0.3}, "Rh 4d": {"electrons_per_atom": 8.4, "centre_eV": -2.11, "lower_mark_eV": -3.1, "upper_mark_eV": -1.1}, "In 5s": {"electrons_per_atom": 1.1, "centre_eV": -5.81, "lower_mark_eV": -7.5, "upper_mark_eV": -2.2}, "In 5p": {"electrons_per_atom": 2.0, "centre_eV": -2.39, "lower_mark_eV": -4.9, "upper_mark_eV": -0.3}}, "states_at_the_fermi_level_per_eV_per_atom": 0.71, "mean_states_per_eV_per_atom_in_ranges_from_the_fermi_level": {"−1.5 to 0 eV": 0.67, "−0.3 to 0 eV": 0.68, "0 to 0.3 eV": 0.6, "0 to 1.5 eV": 0.53}, "shares_at_the_fermi_level_percent": {"Nd 5d": 34, "In 5p": 32, "Rh 4d": 24, "In 5s": 2, "the rest": 8}, "states_at_the_fermi_level_per_eV_per_atom_of_its_element": {"Nd 5d": 0.73, "Rh 4d": 0.52, "In 5s": 0.042, "In 5p": 0.68}}, "ground_state": {"method": "r²SCAN", "program": "our DFT code", "energy_above_hull_meV_per_atom": 6, "magnetic_order_without_4f_moments": "none"}, "notes_on_the_results": {"notes": ["Within 1.5 eV of the Fermi level the density of states, per eV and atom and averaged over about 0.1 eV, is highest (1.09) at −1.25 eV. Within 1.5 eV of the Fermi level it is lowest (0.31) at +1.30 eV.", "The remaining notes are on the crystal's structure and ground state.", "The crystal lies 6 meV per atom above another structure of this formula, one built by analogy with a form of LuRhIn, in space group Pnma."]}, "run_times": {"this_property": ["Our DFT code, r²SCAN single point with density of states (9 atoms, 324 k-points, 1,600-point k-mesh for the density of states): 27 s on 16 vCPUs (AMD EPYC)."]}}